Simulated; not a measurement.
{"material": "amorphous C₄₁Si₃₀H₂₀N₉ at 2.098 g/cm³", "family": "covalent amorphous films", "design": {"base": "C", "second": "H", "second_percent": 20, "third": "Si", "third_percent": 30, "fourth": "N", "fourth_percent": 9, "packing": 81}, "nominal_atomic_percent": {"C": 41.0, "H": 20.0, "N": 9.0, "Si": 30.0}, "method": "One cell of this glass, which learned potentials quenched from the melt and DFT then relaxed. One cell's values scatter about the glass's. Springs hindered gas molecules from forming while it was hot, and where there is Si they also hinder any O from bonding to C or H. The density is an input. So fast a quench leaves far more dangling bonds than a real film has, and the composition may really crystallise or unmix. VASP then calculated the cells in r²SCAN+rVV10 at one k-point, without spin. A cell counts as relaxed if no force is over 0.15 eV/Å. A learned potential proposes how the ions follow a strain or a field, and directions in which it slides are pinned. That can leave one cell's modulus a fifth too high. The moduli are Voigt's averages, an upper bound. Neighbours are counted within 0.4 Å of the sum of their covalent radii but not across four-membered rings, and their means are over the atoms other than hydrogen. The mean bond length averages each kind of bond's median, and leaves out bonds to hydrogen. The formation energy is from the elements' crystals and molecules, whose runs had their own cutoff and k-meshes, with no correction. The electrons' responses are plain r²SCAN's. The spectrum is of independent electrons on a finer mesh, with the empty bands raised by HSE06's shift. The index is at 633 nm, from ε∞ in a finite field, with that spectrum's dispersion. A defect's absorption can pull a cell's index below √ε∞.", "check_against_measurements": {"summary": "Against measurements on deposited films, at their measured densities, this method's mean error, and its root-mean-square error in a change, were: Young's modulus 15% high and 31% (9 cases, and 4 with no value); index 31% high and 76% (10 cases, and 7 with no value); dielectric constant κ 4% low and 23% (13 cases, and 1 with no value). Over amorphous materials of all sorts, they were 1% high and 2% for 50 bond lengths, and 1% high and 13% for 53 coordination numbers. The index did no better than predicting no change. No formation energy or thermal conductivity was compared.", "properties": {"Young's modulus": {"bar": "missed, with an error in a change of 31%, against a bar of 22% and 143% for predicting no change", "least_change_taken_as_resolved": "37%"}, "dielectric constant κ": {"bar": "missed, with an error in a change of 23%, against a bar of 15% and 40% for predicting no change", "least_change_taken_as_resolved": "27%"}, "mean bond length": {"bar": "missed, with an error in a change of 2.7% among films, against a bar of 2% and 22% for predicting no change", "least_change_taken_as_resolved": "4%"}, "mean coordination number": {"bar": "missed, with an error in a change of 13% (15% among films), against a bar of 10% and 69% for predicting no change", "least_change_taken_as_resolved": "17%"}}, "failed": {"refractive index": "an error in a change of 76%, against a bar of 3.5% and 18% for predicting no change"}}, "atoms_in_the_cell": {"C": 48, "H": 23, "N": 11, "Si": 35}, "density_g_per_cm3": 2.098, "youngs_modulus_gpa": 123.432, "mean_coordination": 3.479, "mean_bond_length_angstrom": 1.807, "formation_energy_ev_per_atom": 0.102, "pressure_gpa": 0.134, "bulk_modulus_gpa": 76.227, "shear_modulus_gpa": 50.171, "failures": [], "structure_from_the_learned_potential": {"cubic_cell_side_angstrom": 11.119, "positions_angstrom": {"C": [[3.856, 8.696, 0.049], [0.081, 2.389, 4.024], [8.574, 5.76, 10.499], [10.244, 9.06, 7.349], [1.503, 2.253, 9.769], [6.212, 6.049, 0.874], [3.686, 9.564, 8.8], [2.646, 6.513, 2.232], [1.98, 0.007, 5.046], [5.064, 4.272, 2.613], [5.636, 7.245, 1.083], [1.891, 6.27, 8.22], [7.921, 5.721, 4.426], [3.623, 3.623, 8.295], [2.407, 7.647, 8.031], [10.141, 8.051, 6.39], [10.178, 6.704, 6.691], [5.264, 8.153, 11.018], [10.025, 10.012, 9.618], [11.025, 5.031, 1.384], [9.436, 7.062, 10.458], [2.105, 0.958, 7.469], [6.614, 7.708, 4.989], [7.559, 8.531, 4.37], [3.612, 8.132, 8.41], [0.254, 10.674, 9.643], [8.853, 10.956, 9.323], [10.75, 3.836, 0.366], [2.06, 0.528, 6.259], [9.376, 0.745, 1.408], [8.113, 5.123, 3.204], [6.67, 6.332, 4.944], [7.494, 2.491, 4.618], [0.914, 8.396, 0.687], [10.778, 4.517, 8.815], [10.134, 8.789, 8.714], [7.69, 10.623, 9.92], [2.934, 10.022, 4.63], [3.316, 9.788, 10.339], [7.835, 9.831, 4.773], [4.771, 7.285, 8.666], [7.496, 1.894, 3.559], [7.36, 3.218, 0.996], [10.479, 2.842, 2.956], [10.152, 7.478, 9.227], [5.991, 4.21, 9.588], [8.817, 10.663, 4.296], [5.59, 7.325, 9.737]], "H": [[2.452, 9.303, 3.969], [9.93, 8.38, 5.38], [3.309, 9.488, 5.503], [1.657, 8.411, 7.821], [8.191, 8.082, 3.608], [5.385, 7.638, 2.065], [8.475, 5.629, 0.466], [7.274, 10.194, 5.63], [5.945, 9.018, 11.05], [4.943, 6.495, 7.937], [1.623, 1.855, 10.777], [8.974, 0.415, 4.919], [8.802, 7.881, 10.812], [5.815, 8.186, 5.558], [9.827, 9.607, 10.616], [5.396, 0.467, 6.645], [7.659, 9.688, 10.48], [10.252, 10.093, 7.018], [3.788, 10.442, 4.089], [9.24, 0.201, 0.478], [4.697, 9.938, 8.624], [0.468, 8.163, 3.512], [3.01, 10.156, 8.19]], "N": [[1.98, 4.362, 3.768], [9.257, 3.96, 6.436], [7.752, 1.696, 7.227], [8.579, 2.801, 9.617], [10.49, 1.815, 7.792], [3.243, 6.776, 3.344], [10.645, 5.136, 4.388], [3.711, 5.314, 5.959], [4.746, 4.61, 3.838], [1.112, 3.946, 6.482], [6.261, 4.047, 6.536]], "Si": [[9.455, 5.487, 5.558], [1.743, 4.831, 2.074], [10.725, 6.921, 0.765], [0.903, 3.95, 10.102], [0.648, 1.028, 8.672], [11.072, 6.224, 8.23], [1.566, 0.687, 1.529], [7.007, 2.828, 10.396], [10.756, 2.114, 1.284], [1.41, 10.01, 10.885], [6.781, 4.629, 1.968], [6.236, 0.655, 9.879], [4.078, 0.47, 10.568], [0.702, 3.944, 4.813], [0.792, 0.665, 3.773], [6.671, 5.839, 10.199], [5.433, 5.073, 5.46], [10.932, 8.614, 2.253], [2.565, 7.57, 0.665], [4.153, 4.326, 10.065], [7.76, 3.128, 6.271], [3.724, 3.655, 1.267], [5.428, 3.459, 7.948], [3.224, 5.338, 4.317], [2.399, 5.835, 10.047], [9.499, 4.181, 10.088], [8.94, 1.533, 8.478], [10.713, 3.487, 7.342], [6.108, 1.264, 7.693], [3.023, 1.934, 8.789], [3.77, 1.324, 1.564], [8.008, 1.865, 1.867], [2.573, 4.763, 7.214], [9.934, 4.632, 2.916], [9.981, 10.679, 2.868]]}}, "structure_relaxed_by_dft": {"cubic_cell_side_angstrom": 11.119, "positions_angstrom": {"C": [[3.864, 8.707, 0.017], [0.092, 2.345, 4.015], [8.584, 5.789, 10.501], [10.422, 9.095, 7.382], [1.517, 2.27, 9.738], [6.188, 6.041, 0.854], [3.727, 9.578, 8.772], [2.661, 6.525, 2.21], [1.882, 11.019, 5.078], [5.048, 4.247, 2.583], [5.642, 7.26, 1.073], [1.889, 6.298, 8.213], [7.936, 5.731, 4.384], [3.626, 3.671, 8.267], [2.422, 7.677, 8.015], [10.26, 8.128, 6.374], [10.254, 6.762, 6.619], [5.289, 8.167, 11.001], [10.021, 10.049, 9.636], [11.034, 5.037, 1.372], [9.45, 7.1, 10.52], [2.132, 0.953, 7.455], [6.62, 7.701, 5.022], [7.592, 8.531, 4.44], [3.637, 8.139, 8.39], [0.259, 10.689, 9.641], [8.854, 10.985, 9.321], [10.762, 3.828, 0.34], [2.04, 0.491, 6.248], [9.343, 0.699, 1.429], [8.117, 5.109, 3.173], [6.673, 6.331, 4.903], [7.495, 2.554, 4.58], [0.911, 8.4, 0.709], [10.798, 4.556, 8.794], [10.186, 8.797, 8.748], [7.697, 10.667, 9.948], [2.607, 9.705, 4.815], [3.328, 9.804, 10.298], [7.818, 9.851, 4.825], [4.795, 7.292, 8.658], [7.455, 1.908, 3.545], [7.36, 3.196, 0.98], [10.499, 2.81, 2.935], [10.163, 7.508, 9.266], [5.994, 4.226, 9.572], [8.767, 10.696, 4.301], [5.622, 7.351, 9.724]], "H": [[1.938, 8.848, 4.942], [10.008, 8.509, 5.387], [3.446, 9.578, 5.505], [1.682, 8.448, 7.792], [8.252, 8.091, 3.691], [5.409, 7.658, 2.063], [8.465, 5.589, 0.463], [7.223, 10.227, 5.66], [5.95, 9.049, 11.05], [4.992, 6.522, 7.908], [1.682, 1.87, 10.746], [8.878, 0.515, 4.839], [8.788, 7.912, 10.864], [5.811, 8.166, 5.589], [9.812, 9.649, 10.639], [5.416, 0.491, 6.595], [7.689, 9.752, 10.549], [10.468, 10.14, 7.081], [2.996, 9.67, 3.792], [9.185, 0.134, 0.513], [4.749, 9.941, 8.61], [0.56, 8.222, 3.562], [3.058, 10.17, 8.149]], "N": [[1.992, 4.333, 3.719], [9.27, 4.019, 6.419], [7.761, 1.729, 7.193], [8.588, 2.833, 9.577], [10.505, 1.845, 7.766], [3.268, 6.782, 3.327], [10.672, 5.132, 4.34], [3.718, 5.316, 5.924], [4.748, 4.559, 3.823], [1.118, 3.975, 6.45], [6.278, 4.068, 6.521]], "Si": [[9.505, 5.537, 5.508], [1.743, 4.844, 2.04], [10.723, 6.923, 0.802], [0.908, 3.954, 10.073], [0.659, 1.042, 8.642], [11.055, 6.282, 8.229], [1.55, 0.658, 1.502], [7.026, 2.854, 10.363], [10.733, 2.085, 1.256], [1.425, 10.003, 10.893], [6.763, 4.619, 1.941], [6.236, 0.673, 9.835], [4.075, 0.524, 10.531], [0.712, 3.917, 4.771], [0.768, 0.616, 3.767], [6.695, 5.858, 10.183], [5.439, 5.071, 5.433], [10.975, 8.594, 2.305], [2.563, 7.573, 0.657], [4.157, 4.339, 10.062], [7.785, 3.17, 6.247], [3.689, 3.611, 1.233], [5.436, 3.478, 7.938], [3.222, 5.324, 4.28], [2.41, 5.845, 10.034], [9.515, 4.209, 10.066], [8.945, 1.553, 8.447], [10.727, 3.529, 7.32], [6.115, 1.281, 7.65], [3.049, 1.97, 8.735], [3.799, 1.265, 1.615], [7.963, 1.826, 1.857], [2.56, 4.801, 7.186], [9.951, 4.609, 2.882], [9.951, 10.651, 2.882]]}}, "run_times": ["melt and quenches on learned NEPs in LAMMPS, and an anneal on PET-MAD-S 1.6, 6 runs (117 to 118 atoms): 5,732 to 5,913 s each on 4 vCPUs (AMD EPYC).", "r²SCAN+rVV10 relaxation in VASP, 6 runs (117 to 118 atoms): 422 to 1,799 s each on 16 vCPUs (AMD EPYC, Intel Xeon).", "r²SCAN response to a field in VASP, with no result, 2 runs: 79 to 99 s each on 16 vCPUs (AMD EPYC).", "r²SCAN+rVV10 elastic constants in VASP, 6 runs (117 to 118 atoms): 645 to 2,577 s each on 16 vCPUs (AMD EPYC, Intel Xeon).", "HSE06 levels in VASP, 4 runs (117 atoms): 106 to 1,684 s each on 16 vCPUs (AMD EPYC, Intel Xeon).", "r²SCAN optical spectrum in VASP, 4 runs (117 atoms): 308 to 942 s each on 16 vCPUs (AMD EPYC, Intel Xeon).", "r²SCAN response to a field in VASP, 2 runs (117 atoms): 1,243 to 2,154 s each on 16 vCPUs (AMD EPYC).", "r²SCAN response to a field in VASP (again, by damped steps, as the Born charges had missed their sum rule), 2 runs (117 atoms): 5,593 to 5,683 s each on 16 vCPUs (AMD EPYC).", "r²SCAN+rVV10 force constants in VASP, 2 runs (117 atoms): 502 to 1,058 s each on 16 vCPUs (AMD EPYC, Intel Xeon)."]}